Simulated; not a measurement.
{"material": "amorphous Hf₀.₈Al₀.₂O₁.₉ on GaSb", "family": "amorphous insulators on silicon, germanium and other cubic channels", "design": {"channel": "GaSb", "host": "Hf", "guest": "Al", "share": 0.2, "nitrogen": 0}, "what": "one periodic stack of amorphous Hf₀.₈Al₀.₂O₁.₉ and GaSb(001), with two interfaces", "formula": "Al10Ga48Hf40O107Sb40", "method": "A stack is periodic, with two abrupt interfaces on GaSb(001), and has no native oxide, interlayer, hydrogen or fixed charge. Both of the channel's faces end in Ga. The insulator has just enough extra anions to take the electrons of the faces' cut bonds. The insulator was melted and quenched between the faces by the learned potential PET-MAD, with every mass set to 25 u, under restraints that keep the channel whole, its back bonds free of anions, the anions apart and the film unpolarised. Then r²SCAN relaxed it for up to about eight steps at one k-point, with the channel's inner planes held, and lined up the two sides by the potentials at their atoms. The insulator's edges are medians over 6 cells of the glass alone, which PET-MAD quenched and r²SCAN relaxed. They are from PBE0 with 1/ε∞ of exact exchange, in one snapshot of PET-MAD's zero-point and 300 K vibrations. The channel's edges are HSE06's at r²SCAN's lattice, with the valence edge raised as spin–orbit coupling raises r²SCAN's. The code is our DFT code, but for the channel's lattice and spin–orbit shift and the glass's ε∞, which are VASP's.", "check_against_measurements": {"summary": "This method failed its check, against internal photoemission from one group on 12 channels and photoemission from seven groups on silicon. Between channels, a change in the insulator's conduction edge over the channel's valence edge was 0.68 eV off (root mean square), where 0.5 was allowed and predicting no change gives 0.70. A change of insulator was 0.69 eV off for electrons, against 0.64, and 0.87 for holes, against 0.92. Without silica, both were about twice as far off as predicting no change. Against internal photoemission, the conduction edges of insulators other than silica lay 0.5 eV too low on silicon, on average, and 0.5 eV too high on germanium. Barriers for holes were 0.7 eV too high on average, and Al₂O₃'s and HfO₂'s on silicon 0.9 to 2.3 eV too high. Nine of the alloy channels weren't compared, SiGe among them. The channel's gap, which the barrier for electrons subtracts, is unchecked, as are the density, the permittivity and the bonds.", "properties": {}}, "caveats": ["The potential feels no long-range field, and it sets where the ions near the interface end up, and so the interface's dipole. Melting eight pairs again in r²SCAN moved their mean barriers by up to 0.7 eV, and the standard errors leave that out.", "A stack has a gap if r²SCAN gives it over 0.3 eV at its one k-point. The others are averaged in, and the mean is unsound if they are the majority.", "By our own rule, a cell is partly crystallised if its cations' strongest Bragg peak is over half a perfect crystal's. Glassy ones have 0.15 to 0.4 of it, and some lie between.", "The hybrid's gaps of these glasses can miss those of real films by about 2 eV either way. Silica's is 9.9 eV against a measured 8.9 (Afanas'ev and Stesmans, 2000)."], "this_stack": {"electron_barrier_ev": 1.984, "hole_barrier_ev": 3.889, "r2scan_gap_at_one_k_point_ev": 1.01}, "mean_of_all_stacks": {"electron_barrier_ev": 2.382, "hole_barrier_ev": 3.492, "percent_with_a_gap": 100.0}, "partly_crystallised": false, "strongest_bragg_peak_of_the_cations": 0.398, "mean_atom_of_the_channel_faces": {"bonds_to_insulator_anions": 2.0, "bonds_to_insulator_cations": 0.0, "bonds_along_the_face": 0.0, "share_with_under_four_bonds": 0.062}, "largest_force_left_ev_angstrom": 0.199, "quench_ps": 13.8, "structure_from_learned_potential": {"lattice_angstrom": [[12.272, 0.0, 0.0], [0.0, 12.272, 0.0], [0.0, 0.0, 30.798]], "sites_fractional": [["Ga", 0.961, 0.9648, 0.5059], ["Ga", 0.2569, 0.2846, 0.5069], ["Ga", 0.9919, 0.4976, 0.4797], ["Ga", 0.2186, 0.7072, 0.4938], ["Ga", 0.503, 0.0139, 0.505], ["Ga", 0.7946, 0.2808, 0.5022], ["Ga", 0.4581, 0.4847, 0.5086], ["Ga", 0.7628, 0.775, 0.5026], ["Sb", 0.1244, 0.3607, 0.4441], ["Sb", 0.369, 0.1339, 0.4562], ["Sb", 0.1169, 0.8729, 0.4542], ["Sb", 0.3784, 0.62, 0.4477], ["Sb", 0.6196, 0.3732, 0.4595], ["Sb", 0.8749, 0.1203, 0.452], ["Sb", 0.6168, 0.8777, 0.4525], ["Sb", 0.8615, 0.6375, 0.4451], ["Ga", 0.9932, 0.2387, 0.3976], ["Ga", 0.2479, 0.0017, 0.4035], ["Ga", 0.0003, 0.7511, 0.3987], ["Ga", 0.2498, 0.4966, 0.3983], ["Ga", 0.5005, 0.2507, 0.4032], ["Ga", 0.744, 0.999, 0.4012], ["Ga", 0.5028, 0.7521, 0.3996], ["Ga", 0.7397, 0.4962, 0.4019], ["Sb", 0.125, 0.125, 0.3487], ["Sb", 0.375, 0.375, 0.3487], ["Sb", 0.125, 0.625, 0.3487], ["Sb", 0.375, 0.875, 0.3487], ["Sb", 0.625, 0.125, 0.3487], ["Sb", 0.875, 0.375, 0.3487], ["Sb", 0.625, 0.625, 0.3487], ["Sb", 0.875, 0.875, 0.3487], ["Ga", 0.0, 0.0, 0.2989], ["Ga", 0.25, 0.25, 0.2989], ["Ga", 0.0, 0.5, 0.2989], ["Ga", 0.25, 0.75, 0.2989], ["Ga", 0.5, 0.0, 0.2989], ["Ga", 0.75, 0.25, 0.2989], ["Ga", 0.5, 0.5, 0.2989], ["Ga", 0.75, 0.75, 0.2989], ["Sb", 0.125, 0.375, 0.249], ["Sb", 0.375, 0.125, 0.249], ["Sb", 0.125, 0.875, 0.249], ["Sb", 0.375, 0.625, 0.249], ["Sb", 0.625, 0.375, 0.249], ["Sb", 0.875, 0.125, 0.249], ["Sb", 0.625, 0.875, 0.249], ["Sb", 0.875, 0.625, 0.249], ["Ga", 0.0, 0.25, 0.1992], ["Ga", 0.25, 0.0, 0.1992], ["Ga", 0.0, 0.75, 0.1992], ["Ga", 0.25, 0.5, 0.1992], ["Ga", 0.5, 0.25, 0.1992], ["Ga", 0.75, 0.0, 0.1992], ["Ga", 0.5, 0.75, 0.1992], ["Ga", 0.75, 0.5, 0.1992], ["Sb", 0.125, 0.125, 0.1494], ["Sb", 0.375, 0.375, 0.1494], ["Sb", 0.125, 0.625, 0.1494], ["Sb", 0.375, 0.875, 0.1494], ["Sb", 0.625, 0.125, 0.1494], ["Sb", 0.875, 0.375, 0.1494], ["Sb", 0.625, 0.625, 0.1494], ["Sb", 0.875, 0.875, 0.1494], ["Ga", 0.0059, 0.9943, 0.0965], ["Ga", 0.2558, 0.2439, 0.1033], ["Ga", 0.0084, 0.4959, 0.1007], ["Ga", 0.245, 0.7468, 0.098], ["Ga", 0.5102, 0.9925, 0.0981], ["Ga", 0.7479, 0.2453, 0.0986], ["Ga", 0.5009, 0.5014, 0.0971], ["Ga", 0.7341, 0.7621, 0.0987], ["Sb", 0.1343, 0.3626, 0.0534], ["Sb", 0.389, 0.1348, 0.0552], ["Sb", 0.1193, 0.8612, 0.0428], ["Sb", 0.3701, 0.6257, 0.047], ["Sb", 0.6275, 0.3691, 0.0472], ["Sb", 0.8757, 0.1173, 0.0468], ["Sb", 0.6306, 0.8865, 0.0404], ["Sb", 0.8746, 0.6302, 0.059], ["Ga", 0.985, 0.2695, 0.0038], ["Ga", 0.2721, 0.9968, 0.0116], ["Ga", 0.9505, 0.7441, 0.993], ["Ga", 0.272, 0.4641, 0.0011], ["Ga", 0.4826, 0.2673, 0.9936], ["Ga", 0.837, 0.0124, 0.9718], ["Ga", 0.4581, 0.7935, 0.9989], ["Ga", 0.787, 0.4829, 0.01], ["Al", 0.5126, 0.2328, 0.6308], ["O", 0.7085, 0.0445, 0.6954], ["Hf", 0.8118, 0.1459, 0.8103], ["Hf", 0.9402, 0.9428, 0.8767], ["O", 0.7861, 0.3237, 0.9072], ["Al", 0.0083, 0.4948, 0.9564], ["O", 0.349, 0.573, 0.6427], ["O", 0.924, 0.7748, 0.881], ["O", 0.0317, 0.8489, 0.6254], ["Hf", 0.8544, 0.1303, 0.6879], ["Hf", 0.6516, 0.3313, 0.7158], ["Hf", 0.5357, 0.0705, 0.7194], ["Hf", 0.1927, 0.4774, 0.8913], ["O", 0.9955, 0.4518, 0.9005], ["Al", 0.209, 0.6576, 0.8208], ["O", 0.2903, 0.5614, 0.7924], ["O", 0.2315, 0.0663, 0.7088], ["O", 0.8651, 0.8851, 0.737], ["O", 0.914, 0.3561, 0.6139], ["Hf", 0.6767, 0.5812, 0.7003], ["O", 0.43, 0.3504, 0.6242], ["O", 0.234, 0.2665, 0.658], ["O", 0.3372, 0.5478, 0.8945], ["O", 0.3843, 0.3804, 0.9718], ["Hf", 0.9734, 0.7021, 0.6232], ["Al", 0.2518, 0.0906, 0.7693], ["O", 0.8123, 0.7674, 0.6217], ["O", 0.4024, 0.1516, 0.6116], ["Al", 0.6638, 0.9426, 0.851], ["O", 0.203, 0.3359, 0.7357], ["O", 0.6827, 0.2048, 0.8452], ["O", 0.6011, 0.4412, 0.6713], ["O", 0.3527, 0.8521, 0.7249], ["O", 0.4388, 0.3969, 0.8018], ["O", 0.8704, 0.0236, 0.6352], ["O", 0.7719, 0.6225, 0.8806], ["O", 0.8634, 0.8663, 0.5256], ["O", 0.7731, 0.2829, 0.6677], ["O", 0.1025, 0.6477, 0.782], ["Al", 0.9011, 0.452, 0.5672], ["O", 0.5522, 0.2151, 0.6841], ["Hf", 0.739, 0.6169, 0.5961], ["O", 0.0753, 0.4152, 0.6628], ["Hf", 0.7457, 0.9157, 0.6422], ["O", 0.1934, 0.0892, 0.9773], ["O", 0.9241, 0.4139, 0.99], ["Hf", 0.5995, 0.3328, 0.8153], ["Hf", 0.1011, 0.698, 0.7197], ["O", 0.5042, 0.6563, 0.7189], ["Hf", 0.7154, 0.8602, 0.7554], ["Hf", 0.6432, 0.1961, 0.9109], ["Hf", 0.761, 0.7668, 0.9152], ["O", 0.0536, 0.4314, 0.5604], ["Hf", 0.4906, 0.8142, 0.6959], ["O", 0.52, 0.6311, 0.8174], ["O", 0.7488, 0.4459, 0.5832], ["O", 0.8375, 0.8356, 0.9689], ["O", 0.6667, 0.9985, 0.5994], ["O", 0.8858, 0.406, 0.5127], ["O", 0.2875, 0.3394, 0.8885], ["O", 0.5567, 0.92, 0.7463], ["O", 0.7191, 0.6787, 0.7568], ["O", 0.5446, 0.5352, 0.8976], ["O", 0.1038, 0.1209, 0.7637], ["O", 0.716, 0.0071, 0.8033], ["Hf", 0.1131, 0.1884, 0.7001], ["Al", 0.2105, 0.2716, 0.8468], ["Hf", 0.9537, 0.615, 0.8737], ["O", 0.0621, 0.1705, 0.6313], ["Hf", 0.694, 0.4677, 0.9092], ["Hf", 0.232, 0.9105, 0.6926], ["O", 0.6997, 0.688, 0.5431], ["O", 0.0125, 0.0493, 0.6914], ["O", 0.4999, 0.1604, 0.9481], ["O", 0.1561, 0.4842, 0.9566], ["Al", 0.3112, 0.271, 0.6074], ["O", 0.2793, 0.6774, 0.5523], ["O", 0.1282, 0.6287, 0.606], ["O", 0.5768, 0.0294, 0.8837], ["O", 0.8731, 0.1057, 0.7518], ["Hf", 0.1898, 0.5257, 0.5565], ["O", 0.4246, 0.7116, 0.9509], ["Hf", 0.3891, 0.9833, 0.6112], ["O", 0.8871, 0.1211, 0.8697], ["O", 0.6313, 0.234, 0.602], ["O", 0.5481, 0.2506, 0.7608], ["O", 0.2956, 0.0521, 0.8981], ["O", 0.1855, 0.5527, 0.7136], ["O", 0.7446, 0.2869, 0.7734], ["Hf", 0.0884, 0.3204, 0.6079], ["Hf", 0.2488, 0.436, 0.6755], ["O", 0.7929, 0.2164, 0.5595], ["O", 0.48, 0.9882, 0.6691], ["O", 0.5983, 0.4721, 0.7542], ["O", 0.5164, 0.2989, 0.87], ["O", 0.3997, 0.8144, 0.6357], ["O", 0.6058, 0.7589, 0.9025], ["Hf", 0.68, 0.6401, 0.8188], ["O", 0.7443, 0.5494, 0.9593], ["O", 0.0245, 0.0221, 0.5545], ["Hf", 0.45, 0.6991, 0.8908], ["Al", 0.7604, 0.3104, 0.6055], ["O", 0.2811, 0.2146, 0.8036], ["O", 0.805, 0.5515, 0.6596], ["O", 0.7722, 0.9165, 0.8887], ["Hf", 0.2786, 0.7055, 0.6179], ["O", 0.6071, 0.6289, 0.6387], ["Hf", 0.0353, 0.0079, 0.6156], ["O", 0.9875, 0.4458, 0.7487], ["O", 0.2334, 0.4183, 0.6078], ["O", 0.2872, 0.7529, 0.8468], ["Hf", 0.937, 0.2725, 0.8891], ["Hf", 0.3795, 0.2909, 0.7585], ["O", 0.2299, 0.9656, 0.6273], ["Hf", 0.1403, 0.4672, 0.7692], ["O", 0.114, 0.5907, 0.5046], ["O", 0.7363, 0.1038, 0.9472], ["O", 0.9682, 0.0079, 0.9387], ["O", 0.3905, 0.931, 0.978], ["O", 0.9049, 0.5935, 0.58], ["O", 0.5934, 0.354, 0.9406], ["O", 0.2616, 0.9777, 0.8026], ["O", 0.5041, 0.521, 0.5636], ["O", 0.8949, 0.5615, 0.8184], ["O", 0.7857, 0.4496, 0.7268], ["Hf", 0.2637, 0.9148, 0.8586], ["Hf", 0.8532, 0.4224, 0.7885], ["O", 0.2009, 0.7509, 0.6721], ["O", 0.3945, 0.1237, 0.7473], ["Hf", 0.9116, 0.4155, 0.6816], ["O", 0.6639, 0.8191, 0.6891], ["O", 0.9594, 0.261, 0.7021], ["O", 0.4265, 0.9586, 0.5522], ["O", 0.1079, 0.864, 0.734], ["O", 0.9528, 0.9707, 0.8154], ["O", 0.012, 0.226, 0.947], ["O", 0.7027, 0.4598, 0.8331], ["O", 0.9798, 0.6564, 0.6846], ["O", 0.1508, 0.4008, 0.8303], ["O", 0.679, 0.809, 0.8214], ["Hf", 0.9946, 0.9826, 0.7539], ["Al", 0.6778, 0.1208, 0.5684], ["Hf", 0.4945, 0.5078, 0.6252], ["O", 0.1206, 0.6127, 0.8646], ["O", 0.3846, 0.429, 0.7181], ["Hf", 0.1151, 0.0903, 0.9241], ["O", 0.1116, 0.9469, 0.8843], ["O", 0.2165, 0.2442, 0.5646], ["O", 0.4154, 0.8731, 0.8865], ["O", 0.3126, 0.4282, 0.524], ["Hf", 0.4404, 0.407, 0.9083], ["O", 0.1066, 0.2047, 0.8749], ["Hf", 0.4464, 0.5463, 0.7661], ["O", 0.9699, 0.6329, 0.9478], ["O", 0.9119, 0.3008, 0.8245], ["O", 0.6083, 0.1086, 0.5211], ["Hf", 0.4393, 0.0123, 0.9223]]}, "structure_after_r2scan": {"lattice_angstrom": [[12.272, 0.0, 0.0], [0.0, 12.272, 0.0], [0.0, 0.0, 30.798]], "sites_fractional": [["Ga", 0.9622, 0.9737, 0.5032], ["Ga", 0.2565, 0.2925, 0.5046], ["Ga", 0.9946, 0.5014, 0.4787], ["Ga", 0.2205, 0.714, 0.4898], ["Ga", 0.5047, 0.0218, 0.5023], ["Ga", 0.7929, 0.2867, 0.5002], ["Ga", 0.4592, 0.4911, 0.5062], ["Ga", 0.7651, 0.7818, 0.4996], ["Sb", 0.124, 0.3646, 0.4426], ["Sb", 0.3684, 0.1405, 0.4553], ["Sb", 0.117, 0.8785, 0.4529], ["Sb", 0.3797, 0.625, 0.4457], ["Sb", 0.6183, 0.3772, 0.4589], ["Sb", 0.873, 0.126, 0.4509], ["Sb", 0.6165, 0.8828, 0.4516], ["Sb", 0.8634, 0.6405, 0.4448], ["Ga", 0.994, 0.2396, 0.3968], ["Ga", 0.2498, 0.0044, 0.4028], ["Ga", 0.002, 0.753, 0.3981], ["Ga", 0.2516, 0.4989, 0.3975], ["Ga", 0.502, 0.2525, 0.4024], ["Ga", 0.745, 0.0012, 0.4004], ["Ga", 0.5054, 0.7553, 0.3984], ["Ga", 0.7411, 0.4986, 0.4017], ["Sb", 0.125, 0.125, 0.3487], ["Sb", 0.375, 0.375, 0.3487], ["Sb", 0.125, 0.625, 0.3487], ["Sb", 0.375, 0.875, 0.3487], ["Sb", 0.625, 0.125, 0.3487], ["Sb", 0.875, 0.375, 0.3487], ["Sb", 0.625, 0.625, 0.3487], ["Sb", 0.875, 0.875, 0.3487], ["Ga", 0.0, 0.0, 0.2989], ["Ga", 0.25, 0.25, 0.2989], ["Ga", 0.0, 0.5, 0.2989], ["Ga", 0.25, 0.75, 0.2989], ["Ga", 0.5, 0.0, 0.2989], ["Ga", 0.75, 0.25, 0.2989], ["Ga", 0.5, 0.5, 0.2989], ["Ga", 0.75, 0.75, 0.2989], ["Sb", 0.125, 0.375, 0.249], ["Sb", 0.375, 0.125, 0.249], ["Sb", 0.125, 0.875, 0.249], ["Sb", 0.375, 0.625, 0.249], ["Sb", 0.625, 0.375, 0.249], ["Sb", 0.875, 0.125, 0.249], ["Sb", 0.625, 0.875, 0.249], ["Sb", 0.875, 0.625, 0.249], ["Ga", 0.0, 0.25, 0.1992], ["Ga", 0.25, 0.0, 0.1992], ["Ga", 0.0, 0.75, 0.1992], ["Ga", 0.25, 0.5, 0.1992], ["Ga", 0.5, 0.25, 0.1992], ["Ga", 0.75, 0.0, 0.1992], ["Ga", 0.5, 0.75, 0.1992], ["Ga", 0.75, 0.5, 0.1992], ["Sb", 0.125, 0.125, 0.1494], ["Sb", 0.375, 0.375, 0.1494], ["Sb", 0.125, 0.625, 0.1494], ["Sb", 0.375, 0.875, 0.1494], ["Sb", 0.625, 0.125, 0.1494], ["Sb", 0.875, 0.375, 0.1494], ["Sb", 0.625, 0.625, 0.1494], ["Sb", 0.875, 0.875, 0.1494], ["Ga", 0.01, 0.9897, 0.0962], ["Ga", 0.2565, 0.2428, 0.1034], ["Ga", 0.0119, 0.4933, 0.101], ["Ga", 0.246, 0.745, 0.097], ["Ga", 0.5132, 0.9908, 0.0981], ["Ga", 0.7442, 0.2493, 0.0982], ["Ga", 0.5036, 0.5007, 0.0961], ["Ga", 0.7356, 0.7616, 0.0979], ["Sb", 0.1425, 0.3657, 0.052], ["Sb", 0.3857, 0.1286, 0.0549], ["Sb", 0.1173, 0.8555, 0.0403], ["Sb", 0.3764, 0.6292, 0.0448], ["Sb", 0.6267, 0.3674, 0.0434], ["Sb", 0.8819, 0.1257, 0.0483], ["Sb", 0.6374, 0.892, 0.0391], ["Sb", 0.8762, 0.6244, 0.0596], ["Ga", 0.9923, 0.2747, 0.0028], ["Ga", 0.2692, 0.9925, 0.0101], ["Ga", 0.9473, 0.7291, 0.9916], ["Ga", 0.2817, 0.4669, 0.9998], ["Ga", 0.4727, 0.2611, 0.9945], ["Ga", 0.8572, 0.076, 0.9669], ["Ga", 0.4673, 0.7957, 0.9978], ["Ga", 0.7901, 0.4826, 0.008], ["Al", 0.5104, 0.2434, 0.6275], ["O", 0.7075, 0.0596, 0.6928], ["Hf", 0.8116, 0.1647, 0.8065], ["Hf", 0.9412, 0.9496, 0.8727], ["O", 0.8145, 0.3582, 0.9003], ["Al", 0.0215, 0.4908, 0.9555], ["O", 0.3465, 0.5833, 0.639], ["O", 0.9272, 0.7802, 0.8803], ["O", 0.0327, 0.858, 0.619], ["Hf", 0.8566, 0.1392, 0.6854], ["Hf", 0.6493, 0.341, 0.7123], ["Hf", 0.5384, 0.0797, 0.7161], ["Hf", 0.2003, 0.4845, 0.8897], ["O", 0.0198, 0.4518, 0.899], ["Al", 0.2109, 0.6662, 0.8175], ["O", 0.2877, 0.5698, 0.7878], ["O", 0.2337, 0.0779, 0.7059], ["O", 0.8626, 0.9003, 0.7292], ["O", 0.913, 0.3651, 0.6104], ["Hf", 0.6761, 0.5906, 0.6985], ["O", 0.4295, 0.3613, 0.6199], ["O", 0.233, 0.2768, 0.6554], ["O", 0.3456, 0.5578, 0.894], ["O", 0.3921, 0.383, 0.9694], ["Hf", 0.9739, 0.7118, 0.6195], ["Al", 0.2543, 0.0988, 0.7665], ["O", 0.8128, 0.7769, 0.6179], ["O", 0.4004, 0.1624, 0.6081], ["Al", 0.6676, 0.9564, 0.8469], ["O", 0.1971, 0.348, 0.733], ["O", 0.6884, 0.2286, 0.8439], ["O", 0.6021, 0.4505, 0.6672], ["O", 0.3544, 0.8629, 0.7211], ["O", 0.4368, 0.4081, 0.7976], ["O", 0.8721, 0.0329, 0.6327], ["O", 0.787, 0.6233, 0.8777], ["O", 0.8658, 0.8735, 0.5221], ["O", 0.7726, 0.2927, 0.6644], ["O", 0.1031, 0.661, 0.7794], ["Al", 0.8986, 0.461, 0.5643], ["O", 0.5462, 0.2273, 0.6812], ["Hf", 0.7381, 0.6268, 0.5933], ["O", 0.0726, 0.4259, 0.659], ["Hf", 0.7497, 0.924, 0.6392], ["O", 0.1944, 0.0863, 0.9743], ["O", 0.9302, 0.4153, 0.9879], ["Hf", 0.5985, 0.3493, 0.8115], ["Hf", 0.1013, 0.7089, 0.7167], ["O", 0.5019, 0.6655, 0.7143], ["Hf", 0.7159, 0.8663, 0.7503], ["Hf", 0.6289, 0.2025, 0.9051], ["Hf", 0.7702, 0.7709, 0.9098], ["O", 0.0523, 0.4427, 0.5563], ["Hf", 0.4907, 0.8239, 0.6916], ["O", 0.5068, 0.6455, 0.8125], ["O", 0.7474, 0.4547, 0.5806], ["O", 0.8312, 0.7995, 0.9664], ["O", 0.6697, 0.0053, 0.5965], ["O", 0.8836, 0.4109, 0.5102], ["O", 0.2955, 0.3492, 0.885], ["O", 0.5588, 0.9283, 0.7419], ["O", 0.7119, 0.6879, 0.7566], ["O", 0.553, 0.5355, 0.8874], ["O", 0.1051, 0.1263, 0.7611], ["O", 0.7164, 0.0282, 0.801], ["Hf", 0.1131, 0.1994, 0.6978], ["Al", 0.2174, 0.2821, 0.8439], ["Hf", 0.966, 0.6181, 0.8745], ["O", 0.0613, 0.1816, 0.6285], ["Hf", 0.7058, 0.4781, 0.9061], ["Hf", 0.2326, 0.9218, 0.6897], ["O", 0.6993, 0.6966, 0.5401], ["O", 0.0142, 0.0596, 0.6882], ["O", 0.4945, 0.1645, 0.9458], ["O", 0.1692, 0.486, 0.9558], ["Al", 0.3093, 0.2823, 0.6047], ["O", 0.2791, 0.6855, 0.5493], ["O", 0.1278, 0.6377, 0.6029], ["O", 0.5779, 0.0384, 0.8816], ["O", 0.8773, 0.1151, 0.7499], ["Hf", 0.191, 0.5348, 0.5532], ["O", 0.456, 0.7212, 0.9464], ["Hf", 0.3878, 0.9943, 0.6083], ["O", 0.8997, 0.1264, 0.8619], ["O", 0.6303, 0.241, 0.5994], ["O", 0.5483, 0.261, 0.7589], ["O", 0.2974, 0.0567, 0.8955], ["O", 0.1823, 0.5632, 0.7109], ["O", 0.7437, 0.2981, 0.7694], ["Hf", 0.0855, 0.3306, 0.6043], ["Hf", 0.2441, 0.4473, 0.6724], ["O", 0.7931, 0.2236, 0.5574], ["O", 0.4818, 0.9992, 0.6653], ["O", 0.5913, 0.4787, 0.7489], ["O", 0.5088, 0.3018, 0.8639], ["O", 0.3994, 0.825, 0.6321], ["O", 0.6149, 0.743, 0.8828], ["Hf", 0.6633, 0.6609, 0.8223], ["O", 0.7433, 0.5521, 0.9588], ["O", 0.0244, 0.0344, 0.5516], ["Hf", 0.4493, 0.7032, 0.8855], ["Al", 0.7592, 0.3187, 0.6028], ["O", 0.282, 0.2232, 0.7997], ["O", 0.8058, 0.5629, 0.6572], ["O", 0.7731, 0.9243, 0.8853], ["Hf", 0.2771, 0.7161, 0.6147], ["O", 0.6071, 0.6389, 0.6358], ["Hf", 0.0386, 0.0186, 0.6123], ["O", 0.9834, 0.4597, 0.7427], ["O", 0.2314, 0.4273, 0.6046], ["O", 0.291, 0.7603, 0.8435], ["Hf", 0.9495, 0.2834, 0.8835], ["Hf", 0.3804, 0.2999, 0.7548], ["O", 0.2272, 0.9773, 0.6243], ["Hf", 0.1335, 0.478, 0.7672], ["O", 0.1181, 0.5969, 0.5003], ["O", 0.7481, 0.1414, 0.9387], ["O", 0.9686, 0.0123, 0.9355], ["O", 0.3925, 0.9322, 0.9759], ["O", 0.9042, 0.6024, 0.5766], ["O", 0.6033, 0.359, 0.932], ["O", 0.2655, 0.9856, 0.7999], ["O", 0.5048, 0.5306, 0.561], ["O", 0.9282, 0.5494, 0.8199], ["O", 0.7819, 0.4606, 0.7238], ["Hf", 0.2655, 0.9215, 0.8555], ["Hf", 0.8525, 0.4356, 0.7859], ["O", 0.201, 0.7619, 0.6691], ["O", 0.397, 0.1323, 0.7443], ["Hf", 0.9094, 0.4261, 0.6789], ["O", 0.6643, 0.8266, 0.685], ["O", 0.9593, 0.2708, 0.6994], ["O", 0.4274, 0.9688, 0.5499], ["O", 0.1089, 0.8754, 0.73], ["O", 0.9648, 0.9489, 0.811], ["O", 0.0041, 0.2229, 0.9447], ["O", 0.7068, 0.479, 0.8239], ["O", 0.9795, 0.6726, 0.6815], ["O", 0.1566, 0.4092, 0.8271], ["O", 0.6813, 0.8291, 0.8151], ["Hf", 0.9954, 0.9904, 0.751], ["Al", 0.6785, 0.1285, 0.5658], ["Hf", 0.494, 0.5185, 0.6224], ["O", 0.1311, 0.6212, 0.863], ["O", 0.3814, 0.4364, 0.7136], ["Hf", 0.1185, 0.0945, 0.9212], ["O", 0.1134, 0.9538, 0.8814], ["O", 0.2145, 0.2536, 0.562], ["O", 0.4181, 0.8787, 0.8836], ["O", 0.3146, 0.4348, 0.5211], ["Hf", 0.4489, 0.4133, 0.9052], ["O", 0.1164, 0.2157, 0.8739], ["Hf", 0.4423, 0.556, 0.7611], ["O", 0.9828, 0.6268, 0.9459], ["O", 0.9163, 0.31, 0.8188], ["O", 0.611, 0.1156, 0.518], ["Hf", 0.4375, 0.0139, 0.9211]]}, "definitions": "The barrier for holes is the channel's valence edge less the insulator's, and that for electrons is the insulator's conduction edge less the channel's. By our own rule, the glass's valence edge passes over one filled level for every 20 anions, which in oxides usually puts it 0.2 to 0.7 eV under the highest, and with nitrogen can put it further. Its conduction edge passes over up to as many empty levels that are spread over fewer than ten atoms.", "run_times": ["r²SCAN and HSE06 on the channel's crystal in our DFT code (8 atoms): 64 s on 16 vCPUs (AMD EPYC).", "melt, quench and vibrations of the glass with PET-MAD, 6 runs (116 atoms): 1,861 to 2,797 s each on 4 vCPUs (AMD EPYC).", "r²SCAN relaxation of the glass in our DFT code, 6 runs (116 atoms): 190 to 754 s each on 16 vCPUs (AMD EPYC, Intel Xeon).", "levels of the glass in our DFT code, once with HSE06 and twice with dielectric-dependent PBE0, 6 runs (116 atoms): 586 to 992 s each on 16 vCPUs (AMD EPYC, Intel Xeon).", "melt and quench of the insulator on the channel with PET-MAD, 10 runs (245 atoms): 1,078 to 1,524 s each on 16 vCPUs (AMD EPYC).", "r²SCAN relaxation of the stack in our DFT code, 10 runs (245 atoms): 314 to 802 s each on 16 vCPUs (AMD EPYC, Intel Xeon)."]}